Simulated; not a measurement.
{"formula": "ZnSe", "space_group": "F-43m", "property": "point defect", "of": {"defect": "Ru on Zn's site"}, "method": {"name": "HSE06 supercell at one k-point, with the atoms relaxed from where r²SCAN left them after a search in PBEsol, and corrected for its size, with r²SCAN's changes of energy in a larger supercell of 128 atoms", "program": "VASP 6.6.1, with our DFT code for the band gap and the permittivities, and pydefect 0.10.1 for the correction", "known_error": "Twelve levels of V to Ni in five semiconductors, none an oxide or halide, lay 0.2 eV too near the valence band on average and up to 0.75; those tests had no larger supercell, no relaxation in the hybrid and no 4d or 5d guest. This method failed a later check on impurities of many sorts, though it would have passed without the cases in Ge. It missed 11 of 52 measured levels, and we allowed at most a fifth. With each missed one put at a band edge, it was off by 17% of the gap on average, and a guess of mid-gap by 24%. That leaves out 54 more, which it hadn't settled or hadn't been run for. Of the 33 in hosts other than Ge it missed 2, and was off by 9%, against that guess's 24%."}, "notes": ["Where Ru has a partly filled d or f shell, its levels are less sure, since its starting structures and spins come from semilocal functionals, and a hybrid too can misplace such a shell.", "Each charge's spin was chosen at a k-point that splits degenerate levels, and in PBEsol unless another came close there, so a higher one may be the true one. An electron that might trap itself beside it wasn't sought. Only the nearest neighbours are listed, so longer bonds may be left out.", "The remaining notes are on the crystal's structure and ground state.", "The gap in r²SCAN is typically 20 to 30% too narrow, by our tests."], "caution": "Some of these results are doubtful; see the notes after them.", "values": {"host_band_gap_eV": 2.42, "stable_charges": [2, 1, 0, -1], "transition_levels": [{"charges": "+2/+1", "above_valence_band_eV": 0.36, "below_conduction_band_eV": 2.06}, {"charges": "+1/0", "above_valence_band_eV": 1.0, "below_conduction_band_eV": 1.41}, {"charges": "0/-1", "above_valence_band_eV": 1.71, "below_conduction_band_eV": 0.7}], "capture_of_a_carrier": {"charge_before": 1, "captures": "electron", "zero_phonon_line_eV": 1.41, "relaxation_energy_eV": 0.36, "mean_phonon_energy_meV": 23, "huang_rhys_factor": 16.0, "classical_barrier_to_nonradiative_capture_eV": 0.77, "emission_peak_if_radiative_eV": 1.05, "emission_width_at_300_K_eV": 0.33}}, "structure": {"cell": {"a": 5.666}, "sites": [["Zn", "4a", 0, 0, 0], ["Se", "4c", 0.25, 0.25, 0.25]], "relaxed_in": "r²SCAN", "starting_structure": "a measured one from the Crystallography Open Database"}, "ground_state": {"method": "r²SCAN", "program": "our DFT code", "energy_above_hull_meV_per_atom": 0, "magnetic_order": "none"}, "notes_on_the_results": {"notes": ["Charges from +2 to −4 were calculated, in a supercell of 54 atoms whose images lie 12.0 Å apart. There, at one mean-value k-point, away from Γ, VASP relaxed 28 defect structures with PBEsol, and then, with r²SCAN, the best at each charge that the defect held. A relaxation stops, often at its first step in the second functional, once it is predicted to gain under 4 meV more in the first or 8 meV in the second, and that gain is counted. One that runs out of steps may have up to 50 meV left. The size correction (after Kumagai and Oba) uses a static permittivity of 9.5.", "VASP then relaxed the perfect cell and seven of the defect's structures in HSE06, on the same lattice. The perfect cell's atoms hardly moved. The valence-band top is the perfect cell's highest level, moved by r²SCAN's step from its k-point to the true top, and the gap of 2.4 eV is HSE06's by our DFT code.", "With r²SCAN, VASP also relaxed the states that are stable or nearly so in a larger supercell, of 128 atoms whose images lie 16.0 Å apart, and corrected them likewise. That changed their energies by −0.01 eV at +2, +0.08 eV at +1, +0.08 eV at 0 and −0.02 eV at −1. HSE06 wasn't run in that cell, and its energies at those charges are given the same changes. A still larger cell might move a level by up to as much again, either way.", "As the Fermi level rises through the gap, the defect's charge goes from +2 to +1, then 0, then −1. (+2/+1) lies 0.36 eV above the valence-band top and 2.06 eV below the conduction-band bottom. (+1/0) lies 1.00 eV above the valence-band top and 1.41 eV below the conduction-band bottom. (0/−1) lies 1.71 eV above the valence-band top and 0.70 eV below the conduction-band bottom.", "Counting from the valence-band top, the study from r²SCAN's energies, in the same gap, has (+2/+1) at 0.48 eV; (+1/0) at 1.11 eV; (0/−1) at 1.73 eV.", "At a charge of 0, with two unpaired electrons and 88% of the atoms' spin on one Ru, it has 4 Se at 2.43 to 2.50 Å, where Zn had 4 Se at 2.45 Å. At a charge of −1, with three unpaired electrons and 91% of the atoms' spin on one Ru, it has 4 Se at 2.50 Å, where Zn had 4 Se at 2.45 Å. At a charge of +1, with one unpaired electron and 85% of the atoms' spin on one Ru, it has 4 Se at 2.40 to 2.43 Å, where Zn had 4 Se at 2.45 Å. At a charge of +2, it has 4 Se at 2.36 Å, where Zn had 4 Se at 2.45 Å.", "The defect's own relaxation in HSE06 gained 0.03 eV at +2, 0.02 eV at +1, 0.01 eV at 0, 0.01 eV at −1, 0.01 eV at −2, 0.02 eV at −3 and 0.02 eV at −4.", "At a charge of +1 the defect can capture an electron from the conduction-band bottom, which frees 1.41 eV. The atoms then move, by 3.6 amu^½ Å in mass-weighted distance, and give 0.36 eV to phonons, so the emission peaks at 1.05 eV. Of that relaxation, 0.09 eV is the correction for the cell's size, mostly for the ions' polarisation beyond it. The motion and its forces are only those within the cell. By the forces that set off that motion, the phonons' mean energy is 23 meV, and so the Huang–Rhys factor is 16. That makes the band 0.21 eV wide at half its height in the cold, and 0.33 eV at 300 K. The two states' parabolas cross 0.77 eV up, which is the classical barrier to capture without light. Any error in HSE06's gap passes into these energies. Stiff modes rule the phonons' mean energy, so the Huang–Rhys factor is a lower bound. This isn't the light of a transition within Ru's own d or f shells, which wasn't calculated. In our one test, HSE06 put the emission of C in GaN 0.6 eV too low.", "HSE06 often makes so wide a gap too narrow, by a few tenths of an eV or, in the widest, by over 2 eV, so levels may lie further from one edge or both than is given, and one just inside the true gap may be missed.", "The functionals r²SCAN, HSE06 and DD-RSH-CAM agree that this defect can turn positive (a donor level) or negative (an acceptor level), and that it is stable at a charge of +2, +1, 0 and −1. A level counts here however deep it is, and needn't dope the crystal. Of the levels that can be compared, (0/−1) differs most: r²SCAN, HSE06 and DD-RSH-CAM put it 71%, 71% and 61% of the way up their gaps, and differ by 10% of the gap. These results aren't independent: each hybrid starts from r²SCAN's structures and spins and tries no other charge, and r²SCAN takes HSE06's band edges.", "Across a series of dopants on Zn's site in this crystal, r²SCAN, HSE06 and DD-RSH-CAM mostly agree on the trend of the levels that all three give as values. Among 9 dopants, 42 pairs of those levels have the same charges and lie at least 5% of the gap apart in some functional, and all three put 40 of these pairs in the same order. That leaves out any level that one of them doesn't settle, on which they may agree less. On whether a dopant can turn positive, negative, both or neither anywhere in the gap, they agree for 8 of the 11 whose stable charges all three give."]}, "run_times": {"this_property": ["Our DFT code, r²SCAN single point (2 atoms, 6×6×6 k-mesh): 4 s on 4 vCPUs (Intel Xeon).", "Our DFT code, HSE06 single point (2 atoms, 6×6×6 k-mesh): 4 s on 16 vCPUs (Intel Xeon).", "Our DFT code, r²SCAN single point with band energies (2 atoms, 7×7×7 k-mesh, bands at 4 k-points): 4 s on 4 vCPUs (Intel Xeon).", "Our DFT code, r²SCAN DFPT Γ-point phonons, permittivity and Born charges with their ground state (2 atoms, 7×7×7 k-mesh, 10×10×10 k-mesh for the density and further k-points of its own for the field's response): 21 s on 4 vCPUs (Intel Xeon).", "pydefect, finite-size charge corrections, 40 runs: 1 to 3 s each on 4 vCPUs, summing to 84 s.", "Its runs, timed or not, include those on the perfect crystal, and the semilocal search for the defect's structures."]}}